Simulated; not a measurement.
{"formula": "Sc7Au3N2", "space_group": "Cmmm", "property": "Mössbauer parameters", "of": {"nucleus": "197Au"}, "method": {"name": "r²SCAN", "program": "dft", "known_error": "Those of linear gold(I) were 11 to 38% too small, and those of square-planar gold(III) up to 1.9 mm/s off, most of all where the measured one is near zero."}, "notes": ["Spin–orbit coupling is left out, which can move the gradients at and beside Au. In our tests it moved some heavy elements' by next to nothing, and Bi's in Bi₂Se₃ by over half.", "The line was fitted to shifts from −1.47 to +2.45 mm/s, so one outside that range may be further off."], "structure": {"cell": {"a": 4.425, "b": 21.498, "c": 4.309}, "sites": [["Sc", "2a", 0, 0, 0], ["Sc", "4i", 0, 0.2047, 0], ["Sc", "4i", 0, 0.3988, 0], ["Sc", "4j", 0, 0.1027, 0.5], ["Au", "2c", 0.5, 0, 0.5], ["Au", "4j", 0, 0.3005, 0.5], ["N", "4i", 0, 0.1027, 0]], "relaxed_in": "r²SCAN", "starting_structure": "a calculated one, made by putting other elements into a structure from the Materials Project or the Crystallography Open Database and relaxing it with the learned potential PET-OMat"}, "values": {"sites": {"Au1": {"isomer_shift_mm_per_s": null, "quadrupole_splitting_mm_per_s": 1.17, "Vzz_1e21_V_per_m2": 11.0, "asymmetry": 0.01, "Vzz_axis": "along c"}, "Au2": {"isomer_shift_mm_per_s": null, "quadrupole_splitting_mm_per_s": -0.91, "Vzz_1e21_V_per_m2": -8.51, "asymmetry": 0.22, "Vzz_axis": "along c"}}}, "ground_state": {"method": "r²SCAN", "program": "dft", "energy_above_hull_meV_per_atom": 46, "magnetic_order": "none"}, "notes_on_the_results": {"notes": ["The parameters are for atoms at rest. Velocities are for the γ ray of 77.3 keV. The splitting has the sign of eQVzz, for the ground level's tabulated quadrupole moment Q of +547 mb (Stone, IAEA, INDC(NDS)-0833, 2021). A site's number counts its element's sites in the structure's order.", "At Au1 the isomer shift comes out as +4.71 mm/s.", "At Au2 the isomer shift comes out as +4.75 mm/s.", "By Löwdin's projections in the DFT code, Au1's d orbitals hold 9.53 electrons, and dxy + dx²−y² − (dxz + dyz)/2 − dz² is 0.00, with z along the axis of Vzz; Au2's d orbitals hold 9.55 electrons, and dxy + dx²−y² − (dxz + dyz)/2 − dz² is +0.02, with z along the axis of Vzz. These counts move charge from anions to cations, so they compare only between sites with like neighbours, and to about 0.03 electron. A positive imbalance makes Vzz more positive, but uneven p orbitals, which aren't counted, often outweigh it.", "The isomer shift is against a source in Pt, from the density at the nucleus by a straight line that is fitted to the measured shifts of 12 sites. It misses those by nearly a fifth of their range, so the shift isn't given as a value."]}, "run_times": {"this_property": ["r²SCAN single point with electric field gradients (12 atoms, 900 k-points): 2.3 min on 4 vCPUs (Intel Xeon).", "r²SCAN single point with electric field gradients on a coarser k-mesh as a check (12 atoms, 480 k-points): 66 s on 4 vCPUs (Intel Xeon).", "r²SCAN single point (12 atoms, 480 k-points, spin-polarised): 53 s on 16 vCPUs (AMD EPYC).", "Together these used 28 vCPU-minutes."]}}